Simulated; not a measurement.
{"formula": "Ag3PdBr6Cl2", "space_group": "C2/m", "property": "relaxed structure and formation energy", "method": {"name": "r²SCAN+rVV10", "program": "dft"}, "notes": ["The hull is built from a list of measured and predicted phases of these elements, in the same method. Most of those were relaxed by a learned potential and then loosely by DFT, which in a few left the potential's cell as it was.", "In our tests the cohesive energies of 22 transition metals missed by 0.4 eV per atom on average, and a compound carries its elements' errors in proportion.", "The states at the Fermi level are averaged over about 0.1 eV.", "A label such as Ag1 counts that element's sites, in the structure's order.", "Our list of phases has no other structure of this formula, so none was compared."], "caution": "Some of these results are doubtful; see the notes after them.", "values": {"formation_energy_eV_per_atom": -0.409, "energy_above_hull_meV_per_atom": 26, "cohesive_energy_eV_per_atom": 2.53, "band_gap_eV": 0.0, "states_at_fermi_level_per_eV_per_atom": 0.56, "unenhanced_sommerfeld_coefficient_mJ_per_K2_per_mol_of_atoms": 1.31, "density_g_per_cm3": 5.33, "volume_Å3_per_atom": 25.43, "magnetic_order": "none", "dimensions_of_bonding": 3, "is_polar": false, "nearest_neighbours_Å": {"Ag–Cl": 2.44, "Pd–Br": 2.48, "Ag–Br": 2.74}, "neighbours": {"Ag1": "2 Cl at 2.44 Å (180° apart) and 4 Br at 2.87 Å [AgCl₂Br₄ octahedron, angles 83 to 97°]", "Ag2": "4 Br (2 at 2.74 and 2 at 2.76 Å) and 2 Cl at 2.75 Å [AgBr₄Cl₂ octahedron, angles 80 to 100°]", "Pd": "6 Br (2 at 2.48 and 4 at 2.51 Å) [PdBr₆ octahedron]", "Br1": "1 Pd at 2.48 Å and 2 Ag at 2.76 Å", "Br2": "1 Pd at 2.51 Å and 2 Ag at 2.74 and 2.87 Å", "Cl": "3 Ag (1 at 2.44 and 2 at 2.75 Å)"}, "shortest_distances_of_other_pairs_Å": {"Ag–Ag": 3.79, "Ag–Pd": 3.86}, "lowest_mixture_of_other_formulas": [{"formula": "Ag2PdBr6", "space_group": "R-3", "share_of_atoms": 0.667, "formation_energy_eV_per_atom": -0.377, "structure_is_from": "our own calculations"}, {"formula": "Ag3Cl4", "space_group": "P-1", "share_of_atoms": 0.194, "formation_energy_eV_per_atom": -0.66, "structure_is_by_analogy": true}, {"formula": "Ag2PdCl6", "space_group": "Pnnm", "share_of_atoms": 0.083, "formation_energy_eV_per_atom": -0.67, "structure_is_from": "OQMD"}, {"formula": "Br2", "share_of_atoms": 0.056}], "energy_above_that_mixture_meV_per_atom": 26}, "structure": {"cell": {"a": 13.44, "b": 7.573, "c": 6.035, "beta": 96.36}, "sites": [["Ag", "2a", 0, 0, 0], ["Ag", "4f", 0.25, 0.25, 0.5], ["Pd", "2d", 0, 0.5, 0.5], ["Br", "4i", 0.3642, 0, 0.7459], ["Br", "8j", 0.087, 0.2604, 0.7354], ["Cl", "4i", 0.1668, 0, 0.2045]], "relaxed_in": "r²SCAN+rVV10", "before_relaxation": {"source": "a calculated one from the Alexandria database", "space_group": "C2/m", "cell": {"a": 13.635, "b": 7.852, "c": 6.167, "beta": 96.36}, "sites": [["Ag", "2a", 0, 0, 0], ["Ag", "4f", 0.25, 0.25, 0.5], ["Pd", "2d", 0, 0.5, 0.5], ["Br", "4i", 0.3613, 0, 0.7332], ["Br", "8j", 0.0869, 0.2667, 0.7335], ["Cl", "4i", 0.1637, 0, 0.2015]]}}, "notes_on_the_results": {"notes": ["DFT reaches this structure both by itself and after a learned potential has taken the relaxation's first steps. No distortion of lower symmetry was looked for, except any that an order of spins or orbitals brings, so the crystal may be unstable against one.", "Through its 4 Br and 2 Cl, Ag1 shares corners with 8 Ag (Ag–Cl/Br–Ag 128 to 132°) and 4 Pd. Through its 4 Br and 2 Cl, Ag2 shares edges with 2 Ag and 2 Pd, and corners with 4 Ag (Ag–Cl/Br–Ag 128 to 132°). Through its 6 Br, Pd shares edges with 4 Ag, and corners with 4 Ag.", "The formation energy is relative to fcc Ag, fcc Pd (ferromagnetic in r²SCAN+rVV10, unlike the real metal; the moments lower that metal by about 10 meV per Pd atom), solid Br₂ and Cl₂ molecules.", "No lower state came from starting with parallel or opposed spins.", "By the formula's charges, there are holes on its Ag or its anions, which r²SCAN+rVV10 may spread too far. So the real crystal may have moments or a gap, as most other salts with such holes do in our calculations."], "on_the_method": {"known_error": "On compounds with a large volume per atom in our tests, it missed measured formation enthalpies by 0.06 eV per atom and volumes by 1.7% on average. Its competing phases and elements may have used any of our builds. Put on one zero, their energies agreed within 0.13 meV per atom in nine of ten, but about one magnetic run in fifty ended in another state."}}, "run_times": {"relaxation_and_ground_state": ["The learned potential PET-MAD, first guess at the structure, which DFT may not use (12 atoms): 12 s on 4 vCPUs (AMD EPYC).", "r²SCAN+rVV10 single point, 3 runs (12 atoms): from 17 s (72 k-points, light settings) to 31 s (30 k-points, spin-polarised) on 4 vCPUs (Intel Xeon), summing to 73 s.", "r²SCAN+rVV10 single point, 8 runs (12 atoms): from 10 s (72 k-points, spin-polarised, light settings) to 16 s (320 k-points) on 16 vCPUs, summing to 1.7 min.", "r²SCAN+rVV10 relaxation, 2 runs (12 atoms): 7 s (48 k-points, 5 steps) and 25 s (135 k-points, 8 steps) on 16 vCPUs (Intel Xeon).", "r²SCAN+rVV10 single point with band energies (12 atoms, 160 k-points, bands at 229 k-points): 30 s on 16 vCPUs (Intel Xeon).", "Together these used 50 vCPU-minutes."]}}